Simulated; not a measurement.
{"formula": "Zr2MnPt3Si4", "space_group": "P-4m2", "property": "relaxed structure and formation energy", "method": {"name": "r²SCAN", "program": "dft", "known_error": "On magnetic metals in our tests, it missed measured formation enthalpies by 0.08 eV per atom and volumes by 2% on average. Its competing phases and elements may have used any of our builds. Put on one zero, their energies agreed within 0.13 meV per atom in nine of ten, but about one magnetic run in fifty ended in another state."}, "notes": ["A learned potential took the relaxation's first steps, and DFT finished it. No distortion of lower symmetry was looked for, except any that an order of spins or orbitals brings, so the crystal may be unstable against one.", "The values with spin–orbit coupling rest on a further run, with no atom moved and the spins started along c. All the others leave it out.", "The hull is built from a list of measured and predicted phases of these elements, in the same method. Most of those were relaxed by a learned potential and then loosely by DFT, which in a few left the potential's cell as it was.", "In our tests the cohesive energies of 22 transition metals missed by 0.4 eV per atom on average, and a compound carries its elements' errors in proportion.", "The states at the Fermi level are averaged over about 0.1 eV.", "A label such as Pt1 counts that element's sites, in the structure's order.", "Our list of phases has no other structure of this formula, so none was compared.", "r²SCAN can give a metal moments that are too large, or that the real one lacks, and can choose the wrong order."], "caution": "Some of these results are doubtful; see the notes after them.", "structure": {"cell": {"a": 3.832, "c": 10.807}, "sites": [["Zr", "2g", 0, 0.5, 0.2244], ["Mn", "1a", 0, 0, 0], ["Pt", "1b", 0.5, 0.5, 0], ["Pt", "2g", 0, 0.5, 0.6376], ["Si", "1c", 0.5, 0.5, 0.5], ["Si", "1d", 0, 0, 0.5], ["Si", "2g", 0, 0.5, 0.8563]], "relaxed_in": "r²SCAN", "before_relaxation": {"source": "a calculated one from the Alexandria database", "space_group": "P-4m2", "cell": {"a": 3.843, "c": 10.803}, "sites": [["Zr", "2g", 0, 0.5, 0.22], ["Mn", "1a", 0, 0, 0], ["Pt", "1b", 0.5, 0.5, 0], ["Pt", "2g", 0, 0.5, 0.6404], ["Si", "1c", 0.5, 0.5, 0.5], ["Si", "1d", 0, 0, 0.5], ["Si", "2g", 0, 0.5, 0.8613]]}}, "values": {"formation_energy_eV_per_atom": -0.914, "energy_above_hull_meV_per_atom": 32, "cohesive_energy_eV_per_atom": 5.95, "band_gap_eV": 0.0, "states_at_fermi_level_per_eV_per_atom": 0.34, "unenhanced_sommerfeld_coefficient_mJ_per_K2_per_mol_of_atoms": 0.81, "density_g_per_cm3": 9.78, "volume_Å3_per_atom": 15.87, "magnetic_order": "antiferromagnetic", "kind_of_order_is_decided_in_this_method": true, "net_moment_μB_per_formula_unit": 0.0, "formation_energy_with_spin_orbit_eV_per_atom": -0.911, "band_gap_with_spin_orbit_eV": 0.0, "states_at_fermi_level_with_spin_orbit_per_eV_per_atom": 0.36, "dimensions_of_bonding": 3, "is_polar": false, "nearest_neighbours_Å": {"Pt–Si": 2.36, "Mn–Si": 2.47, "Zr–Si": 2.85}, "neighbours": {"Zr": "4 Si at 2.85 Å, 2 Mn at 3.09 Å and 6 Pt at 3.09 Å", "Mn": "4 Si at 2.47 Å, 4 Pt at 2.71 Å and 4 Zr at 3.09 Å [cuboctahedron]", "Pt1": "4 Si at 2.47 Å, 4 Mn at 2.71 Å and 4 Zr at 3.09 Å [cuboctahedron]", "Pt2": "5 Si (1 at 2.36 and 4 at 2.43 Å) and 4 Zr at 3.09 Å", "Si1 and Si2": "4 Pt at 2.43 Å and 4 Si at 2.71 Å", "Si3": "3 Pt (1 at 2.36 and 2 at 2.47 Å), 2 Mn at 2.47 Å and 4 Zr at 2.85 Å"}, "shortest_distances_of_other_pairs_Å": {"Zr–Zr": 3.83, "Mn–Mn": 3.83, "Pt–Pt": 3.83}, "lowest_mixture_of_other_formulas": [{"formula": "ZrPtSi", "space_group": "Pnma", "share_of_atoms": 0.6, "formation_energy_eV_per_atom": -1.236, "structure_is_from": "the Materials Project"}, {"formula": "Mn4Si7", "space_group": "C2/m", "share_of_atoms": 0.157, "formation_energy_eV_per_atom": -0.258, "structure_is_from": "our own calculations"}, {"formula": "MnPtSi", "space_group": "Pnma", "share_of_atoms": 0.129, "formation_energy_eV_per_atom": -0.668, "structure_is_by_analogy": true}, {"formula": "PtSi", "space_group": "Pnma", "share_of_atoms": 0.114, "formation_energy_eV_per_atom": -0.69, "structure_is_from": "the Materials Project"}], "energy_above_that_mixture_meV_per_atom": 32}, "notes_on_the_results": {"notes": ["The formation energy is relative to ω-Zr (lower in r²SCAN than its usual form), antiferromagnetic δ-Mn (lower in r²SCAN than its usual form), fcc Pt and diamond Si.", "In its magnetic order, a distortion shifts atoms by up to 0.02 Å, which is averaged out in the structure that is given."]}, "run_times": {"relaxation_and_ground_state": ["The learned potential PET-OMat, first guess at the structure, which DFT may not use (10 atoms): 9 s on 4 vCPUs (AMD EPYC).", "r²SCAN single point, 4 runs (10 atoms, spin-polarised): from 17 s (72 k-points) to 21 s (300 k-points, light settings) on 4 vCPUs (Intel Xeon), summing to 79 s.", "r²SCAN single point, 8 runs (spin-polarised): from 13 s (20 atoms, 150 k-points, light settings) to 70 s (20 atoms, 320 k-points) on 16 vCPUs, summing to 3.4 min.", "r²SCAN relaxation, 2 runs (spin-polarised): 28 s (20 atoms, 120 k-points, 5 steps) and 67 s (10 atoms, 256 k-points, 6 steps) on 16 vCPUs.", "r²SCAN single point with band energies (20 atoms, 320 k-points, bands at 152 k-points, spin-polarised): 73 s on 16 vCPUs (AMD EPYC).", "r²SCAN single point with density of states (20 atoms, 60 k-points, 480-point k-mesh for the density of states, spin-polarised): 59 s on 16 vCPUs (Intel Xeon).", "r²SCAN+SOC single point with density of states (20 atoms, 60 k-points, 480-point k-mesh for the density of states): 57 s on 16 vCPUs (AMD EPYC).", "Together these used 2.3 vCPU-hours."]}}